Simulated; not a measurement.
{"formula": "Rb2Ag2ZrS4", "space_group": "C222", "property": "spin–orbit splittings at the band edges", "method": {"name": "r²SCAN with spin–orbit coupling", "program": "dft", "known_error": "In our tests on 11 semiconductors with no atom heavier than tellurium, r²SCAN's split-off energies were typically 5% under the measured ones (in Carrier and Wei, arXiv:cond-mat/0403409), while its gaps are usually too narrow, and its spin splittings have had only one test against measurement (Sakano et al., arXiv:1205.3005)."}, "notes": ["The bands, and so the gap, were made self-consistent with spin–orbit coupling, with no atom moved.", "Coordinates of k are in the reciprocal axes of the conventional cell.", "The remaining notes are on the crystal's structure and ground state.", "r²SCAN+rVV10 puts Cu's and Ag's filled d levels too high, so such a compound's gap is typically 0.6 to 1.1 eV too narrow, and can close."], "structure": {"cell": {"a": 6.033, "b": 13.347, "c": 6.016}, "sites": [["Rb", "4k", 0.25, 0.25, 0.2696], ["Ag", "2a", 0, 0, 0], ["Ag", "2c", 0.5, 0, 0.5], ["Zr", "2b", 0, 0.5, 0], ["S", "8l", 0.2298, 0.3924, 0.7709]], "relaxed_in": "r²SCAN+rVV10", "starting_structure": "a calculated one, made by putting other elements into a structure from the Materials Project or the Crystallography Open Database and relaxing it with the learned potential PET-OMat"}, "values": {"r²SCAN_gap_without_the_coupling_eV": 2.42, "r²SCAN_gap_with_the_coupling_eV": 2.41, "valence_top_at": "near k = (0.49, 0.04, 0.49)", "conduction_bottom_at": "Γ", "valence_spin_splitting_meV": 11, "conduction_spin_splitting_meV": 0, "conduction_spin_splitting_coefficient_α_eV_Å": "under 0.05"}, "ground_state": {"method": "r²SCAN+rVV10", "program": "dft", "energy_above_hull_meV_per_atom": 17, "magnetic_order": "none"}, "notes_on_the_results": {"notes": ["Without the coupling, neither edge is a threefold level that lies clear of the other bands, so no split-off energy is given.", "Spins at the valence edge: the band's two branches lie 11 meV apart. The edge is a valley away from the k-points at which time reversal makes them meet, so it has no linear coefficient. Of such points the band comes nearest to the edge at the zone-boundary point k = (0.5, 0.5, 0.5), 4.4 meV lower, near which its branches part by 2αk, with α of 0.08 eV Å roughly across [1 −1 0] and next to nothing along it.", "Spins at the conduction edge: the band's two branches lie within 1 meV of each other. Near Γ they have no splitting that is linear in k, or one with a coefficient under 0.05 eV Å. The fit gives about 0.007, which is too small to be resolved here."]}, "run_times": {"this_property": ["r²SCAN single point, 2 runs (9 atoms): 6 s (36 k-points) and 14 s (144 k-points) on 4 vCPUs (Intel Xeon).", "r²SCAN single point with band energies, 2 runs (9 atoms, 36 k-points): 13 s (bands at 27 k-points) and 31 s (bands at 63 k-points) on 4 vCPUs (Intel Xeon).", "r²SCAN+SOC single point with band energies (9 atoms, 36 k-points, with a search for the band edges over many further k-points): 33 s on 16 vCPUs (Intel Xeon).", "Together these used 13 vCPU-minutes."]}}